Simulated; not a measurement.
{"formula": "Zn2FeRh3O8", "space_group": "R-3m", "property": "refractive index and optical absorption", "method": {"name": "r²SCAN+U by independent particles, moved to HSE06's gap, without excitons, local fields, phonons or spin–orbit coupling", "program": "dft", "known_error": "We have no test on magnets, and in our tests on 54 other crystals with direct gaps over 1.2 eV, it missed the refractive index measured below the gap by 3% on average."}, "notes": ["In a magnet one shift for all transitions is crude, and those within an ion's own shell, which colour many such crystals, are missing.", "The onsets share the error of HSE06's gap. In our tests on 44 magnetic insulators of 3d metals, HSE06 missed the measured gap, mostly an edge of absorption, by 0.7 eV on average, and was usually too wide.", "The remaining notes are on the crystal's structure and ground state.", "In our tests on oxides, the gap in r²SCAN with a U missed measured ones by 0.5 eV on average, and was about as often too wide as too narrow.", "r²SCAN+U can choose the wrong magnetic order, or give one to a crystal that really has none."], "caution": "Some of these results are doubtful; see the notes after them.", "values": {"refractive_index_at_long_wavelengths": 2.4, "electronic_permittivity": 5.74, "refractive_index_at_589_nm": 2.54, "birefringence_at_long_wavelengths": 0.024, "birefringence_at_589_nm": 0.006, "abbe_number": 11, "onset_of_direct_absorption_at_1_per_μm_eV": 2.86, "onset_above_band_gap_eV": 0.23, "onset_of_direct_absorption_at_10_per_μm_eV": 3.21, "direct_absorption_at_589_nm_per_μm": 0, "efficiency_of_an_ideal_solar_cell_0.5_μm_thick_by_direct_absorption_percent": 5.9}, "structure": {"cell": {"a": 6.07, "c": 14.383}, "sites": [["Zn", "6c", 0, 0, 0.3792], ["Fe", "3a", 0, 0, 0], ["Rh", "9d", 0.5, 0, 0.5], ["O", "6c", 0, 0, 0.24], ["O", "18h", 0.1539, 0.8461, 0.0856]], "relaxed_in": "r²SCAN+U (U = 2.5 eV on Fe)", "starting_structure": "a guess, made by putting other elements into another crystal's structure, and relaxing or resizing it with learned potentials"}, "ground_state": {"method": "r²SCAN+U", "program": "dft", "energy_above_hull_meV_per_atom": 0, "magnetic_order": "antiferromagnetic"}, "notes_on_the_results": {"notes": ["Every transition is moved up by 1.36 eV, which makes the least direct gap 2.77 eV, as in HSE06. The band gap in HSE06 is 2.63 eV, and without phonons nothing is absorbed between the two.", "The transition across r²SCAN+U's least direct gap is forbidden or nearly so: its Kane energy 2|p|²/m is under 0.01 eV. The first transition at that point whose mean Kane energy is 1 eV or more lies 0.46 eV higher.", "Some polarisation reaches 1 per μm at 2.82 eV, and at 3.01 eV all of them do, a spread of 0.19 eV. By axis, it is first reached at 2.96 eV across c and 2.82 eV along c.", "Up to 10 eV, the mean ε₂, smoothed, has peaks of 4.7 at 4.4 eV and 11 at 7.4 eV.", "Sunlight (AM1.5G) offers 4.8 mA/cm² above the band gap of 2.63 eV, of which a film 500 nm thick on a mirror, with no reflection at its front, absorbs 2.8 by direct transitions. With only the radiative loss of a perfect absorber with that gap, a film's efficiency would be 5.9%.", "The order of its spins splits polarisations that the given structure makes alike, so the spread of the onsets is unsure, and the birefringence may owe something to that order."]}, "run_times": {"this_property": ["HSE06 single point with band energies (28 atoms, 24 k-points, bands at 4 k-points, spin-polarised): 71 s on 16 vCPUs (AMD EPYC).", "r²SCAN+U single point with independent-particle optics, 2 runs (28 atoms, 160 k-points, spin-polarised): 78 s (1 k-point for the optics, 75 empty bands) and 45 min (112 empty bands) on 16 vCPUs (AMD EPYC).", "Together these used 13 vCPU-hours."]}}